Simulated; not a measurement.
{"formula": "Hf2TiIn3", "space_group": "Cmmm", "property": "Bader charges", "method": {"name": "r²SCAN, with Bader's analysis of the density", "program": "our DFT code", "known_error": "In our tests on over 100 crystals, our DFT code's and VASP's mean charges of an element differed by 0.01 e in the median, and by about 0.3 e at most, in perchlorates, where our DFT code's match a calculation with all the electrons."}, "notes": ["A Bader charge is not an oxidation state: in a salt it's usually smaller, and in an alloy it also counts how the atoms share the space.", "Our own script averages the atoms' charges, and gives any maximum of the density on a bond between two like atoms of a non-metal or metalloid to those atoms.", "Electrons between the atoms, as in an electride, count as an atom's unless the density has a maximum there.", "The values leave out spin–orbit coupling.", "The remaining notes are on the crystal's structure and ground state.", "r²SCAN can give a metal moments that are too large, or that the real one lacks, and can choose the wrong order."], "values": {"mean_charges_e": {"Hf": 0.79, "Ti": 0.85, "In": -0.81}, "mean_basin_volumes_Å3": {"Hf": 18.6, "Ti": 14.1, "In": 24.2}}, "structure": {"cell": {"a": 4.329, "b": 12.967, "c": 4.419}, "sites": [["Hf", "4i", 0, 0.3356, 0], ["Ti", "2a", 0, 0, 0], ["In", "2c", 0.5, 0, 0.5], ["In", "4j", 0, 0.1644, 0.5]], "relaxed_in": "r²SCAN", "starting_structure": "a calculated one from the Alexandria database"}, "ground_state": {"method": "r²SCAN", "program": "our DFT code", "energy_above_hull_meV_per_atom": 0, "magnetic_order": "antiferromagnetic"}, "run_times": {"this_property": ["Our DFT code, r²SCAN single point with Bader charges (12 atoms, 400 k-points, spin-polarised): 46 s on 16 vCPUs (AMD EPYC)."]}}